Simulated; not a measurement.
{"formula": "Ca4BiSbI2", "space_group": "P2/m", "property": "spin–orbit splittings at the band edges", "method": {"name": "r²SCAN with spin–orbit coupling", "program": "dft", "known_error": "In our tests on 11 semiconductors with no atom heavier than tellurium, r²SCAN's split-off energies were typically 5% under the measured ones (in Carrier and Wei, arXiv:cond-mat/0403409), while its gaps are usually too narrow, and its spin splittings have had only one test against measurement (Sakano et al., arXiv:1205.3005)."}, "notes": ["The bands, and so the gap, were made self-consistent with spin–orbit coupling, with no atom moved.", "The crystal has an inversion, which with time reversal keeps every level twofold, so no band's spins are split.", "Coordinates of k are in the reciprocal axes of the conventional cell.", "The remaining notes are on the crystal's structure and ground state.", "Without spin–orbit coupling, the gap in r²SCAN+rVV10 of a compound of Pb, Bi or Po can be far wider than the real one, as it is in PbTe and Bi₂Te₃.", "With spin–orbit coupling a gap in r²SCAN+rVV10 is usually too narrow, so it needn't be nearer the real one than the gap without."], "structure": {"cell": {"a": 7.931, "b": 4.627, "c": 8.016, "beta": 109.69}, "sites": [["Ca", "2m", 0.209, 0, 0.7338], ["Ca", "2n", 0.2103, 0.5, 0.2394], ["Bi", "1a", 0, 0, 0], ["Sb", "1f", 0, 0.5, 0.5], ["I", "1e", 0.5, 0.5, 0], ["I", "1g", 0.5, 0, 0.5]], "relaxed_in": "r²SCAN+rVV10", "starting_structure": "a calculated one from the Alexandria database"}, "values": {"r²SCAN_gap_without_the_coupling_eV": 1.32, "r²SCAN_gap_with_the_coupling_eV": 0.96, "valence_top_at": "Γ", "conduction_bottom_at": "zone-boundary point k = (0.5, 0.5, −0.5)", "valence_spin_splitting_meV": 0, "valence_spin_splitting_coefficient_α_eV_Å": 0, "conduction_spin_splitting_meV": 0, "conduction_spin_splitting_coefficient_α_eV_Å": 0}, "ground_state": {"method": "r²SCAN+rVV10", "program": "dft", "energy_above_hull_meV_per_atom": 23, "magnetic_order": "none"}, "notes_on_the_results": {"notes": ["Without the coupling, neither edge is a threefold level that lies clear of the other bands, so no split-off energy is given."]}, "run_times": {"this_property": ["r²SCAN single point, 2 runs (8 atoms): 5 s (32 k-points) and 12 s (128 k-points) on 4 vCPUs (AMD EPYC).", "r²SCAN single point with band energies, 3 runs (8 atoms, 32 k-points): from 6 s (bands at 11 k-points) to 48 s (bands at 96 k-points) on 4 vCPUs, summing to 74 s.", "r²SCAN+SOC single point with band energies (8 atoms, 32 k-points, with a search for the band edges over many further k-points): 9 s on 16 vCPUs (AMD EPYC).", "Together these used 8.5 vCPU-minutes."]}}